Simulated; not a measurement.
{"title": "PH₃(g) + H* → PH₂* + H₂(g), at a surface Ge atom on H-covered Ge(001)-2×1", "sort": "exchange with a surface group", "process": "epitaxy on Ge from the vapour, or its doping, pretreatment or contamination", "equation": "PH₃(g) + H* → PH₂* + H₂(g)", "surface": "H-covered Ge(001)-2×1: rows of dimers, eight to a cell. Each dangling bond bears H. The site is a surface Ge atom. In the equation, * marks a group on the surface.", "molecules": ["phosphine"], "series": [{"series": "exchange with a surface group, as the crystal changes (reaction: PH₃(g) + H* → PH₂* + H₂(g); face: (001)-2×1; cover of the other sites: H)", "what_changes": "the crystal", "here": "Ge, at a surface Ge atom"}, {"series": "exchange with a surface group, as the reaction changes (crystal: Ge; face: (001)-2×1; cover of the other sites: H; at a surface Ge atom)", "what_changes": "the reaction", "here": "PH₃(g) + H* → PH₂* + H₂(g)"}, {"series": "exchange with a surface group, as the face changes (reaction: PH₃(g) + H* → PH₂* + H₂(g); crystal: Ge; cover of the other sites: H; at a surface Ge atom)", "what_changes": "the face", "here": "(001)-2×1"}, {"series": "exchange with a surface group, as the site's atoms change (reaction: PH₃(g) + H* → PH₂* + H₂(g); crystal: Ge; face: (001)-2×1; cover of the other sites: H)", "what_changes": "the site's atoms", "here": "at a surface Ge atom"}], "method": {"slab": "The slab has 7 atomic layers, and was built at the bulk's r²SCAN+rVV10 lattice constants. Its lowest two layers are held, as is the underside's ending of H. The top's reconstruction and cover were chosen, and weren't tested against others. For this record DFT relaxed all but the 64 held atoms of the slab's 160 (Ge₁₁₂H₄₈), in a periodic cell of 16.00 by 16.00 Å at 90° (2.56 nm²) that is 27.5 Å high.", "dft": "Plane-wave PAW DFT in our DFT code, with a cutoff of 510 eV (around which the plane waves fade out), the single k-point (0.25, 0.25), Gaussian smearing of 0.02 eV and a dipole correction. Each gas is one molecule in a box, at the same cutoff. Structures were converged on r²SCAN+rVV10's own forces, to 0.03 eV/Å unless a doubt says otherwise, by our optimiser, in which a learned potential only chooses the next point. Each energy is then a single point with a search for lower electronic states, magnetic ones included. The values in HSE06-D3(BJ), rev-vdW-DF2, RPBE and ωB97M-V are such single points on r²SCAN+rVV10's structures, and not those methods' own minima or saddles. RPBE has no dispersion term, so can put a state that dispersion binds, as it does a large adsorbed molecule, far too high.", "search": "Paths were searched with the potential PET-MAD (PET-MAD-S 1.6, learned from r²SCAN without spin), with D3(BJ) added. From 1 choice of reacting atoms it relaxed 144 poses with the bonds half made, tried to climb from 24 of them to saddles, and drove the bonds from 10 other starts, and found 17 paths, repeats included. 4 of the lowest paths were then tried in DFT. The record gives one that runs downhill from the gas if there is one, and otherwise the lowest, preferring those without side reactions. Each saddle has a negative curvature in DFT, and was followed down on both sides. A lower path, or another reaction altogether, may exist. Any barrier between the gas and the path's start wasn't searched for in DFT.", "clusters": "A value “on a cluster” is the slab's in ωB97M-V, plus the named method's less ωB97M-V's on H13Ge4P, which is cut from each structure around the reacting atoms, with H on its 8 cut bonds. A gas is its own cluster. Those runs are our DFT code's, all-electron and scalar-relativistic, with the functionals in x2c-TZVPPall with added diffuse functions, and with no counterpoise correction. CCSD(T) is on restricted Hartree–Fock orbitals, with a frozen core and frozen natural orbitals, in x2c-TZVPPall, and MP2 adds the step to x2c-QZVPPall with diffuse functions, without extrapolating. Whatever the cluster leaves out, such as most of a molecule's binding by dispersion, stays the hybrid's. As a test of the cut, the change from r²SCAN+rVV10 to ωB97M-V in the barrier differs by 0.08 eV between cluster and slab, or 4% of that value.", "zero_point_terms": "They are harmonic, from the vibrations of 10 atoms at and around the reacting bonds, with all the others held. Each is for r²SCAN+rVV10's own states, and needn't suit a method whose value is between others.", "warnings": "The optimiser's points go through the program's interface for dynamics, which can warn of a trajectory's energy whenever the search jumps to an unrelated structure. A real change of electronic state at a given structure shows against its single point, and is then listed as a doubt."}, "known_errors": ["This sort of step hasn't been checked against measurements. Where 17 of our saddles' energies from the gas were set against experiments, mostly for small molecules on silicon and metals, r²SCAN+rVV10 was off by 0.38 eV on average (70% of their mean size), and too low in 16. On the same structures the error was 0.30 eV (55%) in rev-vdW-DF2, 0.28 eV (51%) in RPBE.", "In 94 random steps of this kind, a second search with two to four times the tries found a path more than 0.1 eV lower, or one with no barrier, in 6, where barriers averaged 1.0 eV. Six slower ones hadn't ended, and neither search can find a mechanism that wasn't among its routes.", "On our structures, mostly of non-metals, VASP's single points repeated 133 of r²SCAN+rVV10's barriers to 0.008 eV on average (1% of their mean size), and 159 reaction energies to 0.012 eV (1%). A finer k-mesh moved such values by under 0.01 eV on average (under 1%), and by 0.17 eV at most.", "Energies are electronic ones, extrapolated to no smearing, with no zero-point, thermal or entropy terms and no spin–orbit coupling. They hold for this slab and coverage, and the slab's size wasn't varied for this case."], "reacting_bonds": {"site_and_mechanism": "the two bonds swap partners", "bonds_to_form": ["P161–Ge11", "H162–H159"], "bonds_to_break": ["P161–H162", "Ge11–H159"]}, "outcome": "One saddle was found on the path.", "values": [{"quantity": "barrier", "definition": "The energy of the saddle less that of the path's start.", "eV": {"r²SCAN+rVV10": 2.1, "CCSD(T) on a cluster": 2.57, "HSE06-D3(BJ)": 2.18, "rev-vdW-DF2": 1.92, "RPBE": 1.95, "ωB97M-V": 2.61}, "agreement": "The slab's 4 methods with dispersion span 0.69 eV, or 33% of r²SCAN+rVV10's value.", "zero_point_term_to_add_eV": {"r²SCAN+rVV10": -0.09}}, {"quantity": "saddle's energy from the gas", "definition": "The energy of the saddle less that of the reactants apart. It's negative where the saddle lies below the gas's level.", "eV": {"r²SCAN+rVV10": 1.88, "CCSD(T) on a cluster": 2.27, "HSE06-D3(BJ)": 1.85, "rev-vdW-DF2": 1.72, "RPBE": 2.15, "ωB97M-V": 2.31}, "agreement": "The slab's 4 methods with dispersion agree on the sign, and span 0.59 eV, or 31% of r²SCAN+rVV10's value. RPBE, without dispersion, has the same sign as r²SCAN+rVV10.", "zero_point_term_to_add_eV": {"r²SCAN+rVV10": -0.05}}, {"quantity": "reverse barrier", "definition": "The energy of the saddle less that of the path's end.", "eV": {"r²SCAN+rVV10": 2.22, "CCSD(T) on a cluster": 2.6, "HSE06-D3(BJ)": 2.29, "rev-vdW-DF2": 2.11, "RPBE": 2.24, "ωB97M-V": 2.6}, "agreement": "The slab's 4 methods with dispersion span 0.49 eV, or 22% of r²SCAN+rVV10's value.", "zero_point_term_to_add_eV": {"r²SCAN+rVV10": -0.01}}, {"quantity": "largest rise", "definition": "Each method's own largest rise from one state to a later one, between the reactants and the products, among the states that it calculated. In r²SCAN+rVV10 it's from the path's start to the saddle.", "eV": {"r²SCAN+rVV10": 2.1, "CCSD(T) on a cluster": 2.57, "HSE06-D3(BJ)": 2.18, "rev-vdW-DF2": 1.92, "RPBE": 2.15, "ωB97M-V": 2.61}, "agreement": "The slab's 4 methods with dispersion span 0.69 eV, or 33% of r²SCAN+rVV10's value.", "zero_point_term_to_add_eV": {"r²SCAN+rVV10": -0.09}}, {"quantity": "adsorption energy", "definition": "The energy of the path's start less that of the reactants apart. It's negative where the gas binds, before it reacts. Only places near the reacting sites were searched.", "eV": {"r²SCAN+rVV10": -0.23, "CCSD(T) on a cluster": -0.3, "HSE06-D3(BJ)": -0.33, "rev-vdW-DF2": -0.2, "RPBE": 0.2, "ωB97M-V": -0.3}, "agreement": "The slab's 4 methods with dispersion agree on the sign, and span 0.13 eV, or 57% of r²SCAN+rVV10's value. RPBE, without dispersion, has the opposite sign to r²SCAN+rVV10.", "zero_point_term_to_add_eV": {"r²SCAN+rVV10": 0.04}}, {"quantity": "reaction energy", "definition": "The energy of the products apart less that of the reactants apart. It's negative where the step releases energy. The surface after was relaxed from this path's end, and may not be in its lowest form.", "eV": {"r²SCAN+rVV10": -0.32, "CCSD(T) on a cluster": -0.29, "HSE06-D3(BJ)": -0.39, "rev-vdW-DF2": -0.36, "RPBE": -0.13, "ωB97M-V": -0.25}, "agreement": "The slab's 4 methods with dispersion agree on the sign, and span 0.14 eV, or 44% of r²SCAN+rVV10's value. RPBE, without dispersion, has the same sign as r²SCAN+rVV10.", "zero_point_term_to_add_eV": {"r²SCAN+rVV10": -0.09}}, {"quantity": "reaction energy before anything leaves", "definition": "The energy of the path's end less that of the reactants apart.", "eV": {"r²SCAN+rVV10": -0.34, "CCSD(T) on a cluster": -0.33, "HSE06-D3(BJ)": -0.44, "rev-vdW-DF2": -0.39, "RPBE": -0.09, "ωB97M-V": -0.29}, "agreement": "The slab's 4 methods with dispersion agree on the sign, and span 0.15 eV, or 44% of r²SCAN+rVV10's value. RPBE, without dispersion, has the same sign as r²SCAN+rVV10.", "zero_point_term_to_add_eV": {"r²SCAN+rVV10": -0.04}}, {"quantity": "desorption energy of what leaves", "definition": "The energy of the products apart less that of the path's end. It includes the surface's relaxation afterwards, and no barrier to it was searched for.", "eV": {"r²SCAN+rVV10": 0.02, "CCSD(T) on a cluster": 0.04, "HSE06-D3(BJ)": 0.05, "rev-vdW-DF2": 0.03, "RPBE": -0.05, "ωB97M-V": 0.04}, "agreement": "The slab's 4 methods with dispersion agree on the sign, and span 0.03 eV.", "zero_point_term_to_add_eV": {"r²SCAN+rVV10": -0.06}}], "rate_constants": {"about": "log₁₀ of rates in s⁻¹ over one saddle at one site, by harmonic transition-state theory. Each takes its method's energies, and r²SCAN+rVV10's quantum vibrations of the atoms that the zero-point terms cover, with those under 50 cm⁻¹ raised to that. The spread is that of the methods with dispersion. It isn't the whole error, since tunnelling, other paths, anharmonic motion and the other atoms' entropy are left out. None is given where a barrier is too low for the theory, or from a molecule that the method binds by under 3kT. They haven't been checked against measurements, and aren't rates of growth or etching.", "tables": [{"of": "From the gas over the saddle. It's for a free site and an ideal gas at 1 Torr, and holds while adsorbed molecules mostly desorb again. None is given where they would mostly fill the site.", "rates": [{"celsius": 300, "log10_per_second": {"r²SCAN+rVV10": -13.3, "CCSD(T) on a cluster": -16.8, "HSE06-D3(BJ)": -13.1, "rev-vdW-DF2": -11.9, "RPBE": -15.7, "ωB97M-V": -17.1}, "spread_in_decades": 5.2}, {"celsius": 400, "log10_per_second": {"r²SCAN+rVV10": -10.8, "CCSD(T) on a cluster": -13.8, "HSE06-D3(BJ)": -10.6, "rev-vdW-DF2": -9.7, "RPBE": -12.9, "ωB97M-V": -14.1}, "spread_in_decades": 4.4}, {"celsius": 500, "log10_per_second": {"r²SCAN+rVV10": -9.0, "CCSD(T) on a cluster": -11.5, "HSE06-D3(BJ)": -8.8, "rev-vdW-DF2": -8.0, "RPBE": -10.8, "ωB97M-V": -11.8}, "spread_in_decades": 3.8}]}, {"of": "From the path's start over the saddle. The molecule can desorb instead, so this doesn't rank gases by how readily they react.", "rates": [{"celsius": 300, "log10_per_second": {"r²SCAN+rVV10": -5.5, "CCSD(T) on a cluster": -9.7, "HSE06-D3(BJ)": -6.3, "rev-vdW-DF2": -4.0, "RPBE": null, "ωB97M-V": -10.1}, "spread_in_decades": 6.1}, {"celsius": 400, "log10_per_second": {"r²SCAN+rVV10": -2.9, "CCSD(T) on a cluster": -6.4, "HSE06-D3(BJ)": -3.5, "rev-vdW-DF2": null, "RPBE": null, "ωB97M-V": -6.8}}, {"celsius": 500, "log10_per_second": {"r²SCAN+rVV10": null, "CCSD(T) on a cluster": -4.0, "HSE06-D3(BJ)": -1.5, "rev-vdW-DF2": null, "RPBE": null, "ωB97M-V": -4.3}}]}]}, "states": {"about": "All of these are r²SCAN+rVV10's, unless a key names another method. An atom's number is its place in the cell, and a bonded neighbour is any atom within about 1.3 times the sum of the covalent radii, which at a saddle can be a mere contact. Energies count from the surface before the step, with any arriving gas far away. An imaginary wavenumber is from DFT's curvature along a direction that the optimiser's model gave, so its size is a lower limit. Stiff vibrations are the harmonic ones above 1300 cm⁻¹, of the atoms around the reacting bonds alone. Bader's charges are left out where their basins were doubtful, and on a slab with covalent bonds between like atoms, where their signs can mislead. Löwdin's are on another scale, and are too positive by the electrons that their orbitals miss, as their mean shows. A slab's gap and edges are those of the whole thin slab at its k-points, surface states and underside included, so they aren't the material's own. Those points omit Γ, so they can overstate even the slab's gap, and serve only to compare states. Where a molecule has no bound empty level, its LUMO is a state of its box. The dipole is the whole cell's, and is positive where its positive end is on top.", "in_order": [{"state": "the surface before the step", "is": "a minimum", "lengths_Å": {"Ge11–H159": 1.54}, "stiff_vibrations_per_cm": [2048, 2054], "bonded_neighbours_Å": {"Ge11": "H159 1.54, Ge23 2.45, Ge27 2.45, Ge12 2.50", "H159": "Ge11 1.54"}, "loewdin_charges_e": {"Ge11": 0.1, "H159": -0.02, "mean of all atoms": 0.03}, "gap_eV": {"r²SCAN+rVV10": 1.78, "HSE06-D3(BJ)": 2.17}, "band_edges_from_the_vacuum_eV": {"r²SCAN+rVV10": {"highest_filled": -5.12, "lowest_empty": -3.34}, "HSE06-D3(BJ)": {"highest_filled": -5.29, "lowest_empty": -3.12}}, "dipole_e_Å": 0.2}, {"state": "the arriving gas", "is": "a molecule of PH₃", "lengths_Å": {"P161–H162": 1.42}, "stiff_vibrations_per_cm": [2395, 2403, 2405], "bonded_neighbours_Å": {"P161": "H162 1.42, H163 1.42, H164 1.42", "H162": "P161 1.42"}, "loewdin_charges_e": {"P161": 0.06, "H162": 0.04, "mean of all atoms": 0.05}, "homo_lumo_gap_eV": {"r²SCAN+rVV10": 6.77, "HSE06-D3(BJ)": 6.92}}, {"state": "the path's start", "is": "a minimum", "energy_eV": -0.23, "lengths_Å": {"P161–Ge11": 3.93, "H162–H159": 2.58, "P161–H162": 1.42, "Ge11–H159": 1.54}, "stiff_vibrations_per_cm": [2048, 2055, 2391, 2398, 2408], "bonded_neighbours_Å": {"Ge11": "H159 1.54, Ge23 2.45, Ge27 2.45, Ge12 2.49", "H159": "Ge11 1.54", "P161": "H162 1.42, H163 1.42, H164 1.42", "H162": "P161 1.42"}, "loewdin_charges_e": {"Ge11": 0.09, "H159": -0.03, "P161": 0.06, "H162": 0.04, "mean of all atoms": 0.03}, "gap_eV": {"r²SCAN+rVV10": 1.78, "HSE06-D3(BJ)": 2.17}, "dipole_e_Å": 0.28}, {"state": "the saddle", "is": "a saddle", "energy_eV": 1.88, "lengths_Å": {"P161–Ge11": 2.74, "H162–H159": 0.99, "P161–H162": 1.67, "Ge11–H159": 1.87}, "angles_deg": {"H162–P161–Ge11": 66, "H159–Ge11–P161": 54, "P161–H162–H159": 112, "Ge11–H159–H162": 125}, "imaginary_wavenumber_per_cm": 1180, "stiff_vibrations_per_cm": [1332, 1639, 2045, 2180, 2406], "bonded_neighbours_Å": {"Ge11": "H159 1.87, Ge23 2.45, Ge27 2.47, Ge12 2.53, P161 2.74", "H159": "H162 0.99, Ge11 1.87", "P161": "H164 1.42, H163 1.45, H162 1.67, Ge11 2.74", "H162": "H159 0.99, P161 1.67"}, "loewdin_charges_e": {"Ge11": 0.12, "H159": -0.04, "P161": 0.03, "H162": 0.09, "mean of all atoms": 0.03}, "gap_eV": {"r²SCAN+rVV10": 1.64, "HSE06-D3(BJ)": 2.05}, "dipole_e_Å": 0.21}, {"state": "the path's end", "is": "a minimum", "energy_eV": -0.34, "lengths_Å": {"P161–Ge11": 2.34, "H162–H159": 0.74, "P161–H162": 3.08, "Ge11–H159": 4.29}, "stiff_vibrations_per_cm": [2048, 2367, 2375, 4392], "bonded_neighbours_Å": {"Ge11": "P161 2.34, Ge27 2.45, Ge23 2.45, Ge12 2.50", "H159": "H162 0.74", "P161": "H164 1.42, H163 1.42, Ge11 2.34", "H162": "H159 0.74"}, "loewdin_charges_e": {"Ge11": 0.1, "H159": 0.03, "P161": 0.0, "H162": 0.03, "mean of all atoms": 0.03}, "gap_eV": {"r²SCAN+rVV10": 1.78, "HSE06-D3(BJ)": 2.17}, "dipole_e_Å": 0.16}, {"state": "the surface after the step", "is": "a minimum", "lengths_Å": {"P161–Ge11": 2.34}, "stiff_vibrations_per_cm": [2047, 2369, 2379], "bonded_neighbours_Å": {"Ge11": "P161 2.34, Ge23 2.45, Ge27 2.45, Ge12 2.50", "P161": "H164 1.42, H163 1.42, Ge11 2.34"}, "loewdin_charges_e": {"Ge11": 0.1, "P161": 0.01, "mean of all atoms": 0.03}, "gap_eV": {"r²SCAN+rVV10": 1.78, "HSE06-D3(BJ)": 2.17}, "band_edges_from_the_vacuum_eV": {"r²SCAN+rVV10": {"highest_filled": -5.15, "lowest_empty": -3.37}, "HSE06-D3(BJ)": {"highest_filled": -5.33, "lowest_empty": -3.16}}, "dipole_e_Å": 0.14}, {"state": "the leaving gas", "is": "a molecule of H₂", "lengths_Å": {"H162–H159": 0.74}, "stiff_vibrations_per_cm": [4429], "bonded_neighbours_Å": {"H159": "H162 0.74", "H162": "H159 0.74"}, "loewdin_charges_e": {"H159": 0.04, "H162": 0.04, "mean of all atoms": 0.04}, "homo_lumo_gap_eV": {"r²SCAN+rVV10": 10.91, "HSE06-D3(BJ)": 11.49}}]}, "structures": {"about": "Positions in Å of the reacting groups and the atoms that hold them, with the vacuum along +z. The slab is periodic in its plane, so two bonded atoms may be printed a cell apart. The minima and saddles are r²SCAN+rVV10's.", "the path's start": "Ge11 8.78 7.99 15.33; Ge12 11.27 8.00 15.32; Ge23 8.12 6.00 14.07; Ge27 8.12 10.00 14.10; H159 8.29 7.96 16.79; P161 5.96 9.71 17.47; H162 6.03 8.38 17.98; H163 4.86 10.06 18.30; H164 6.93 10.20 18.38", "the saddle": "Ge11 8.71 7.98 15.35; Ge12 11.24 8.02 15.34; Ge23 8.10 5.99 14.06; Ge27 8.14 10.00 14.05; H159 8.70 7.19 17.05; P161 6.86 8.44 17.32; H162 7.93 7.21 17.69; H163 5.81 9.28 17.89; H164 7.89 9.25 17.86", "the path's end": "Ge11 8.74 8.01 15.34; Ge12 11.24 8.00 15.34; Ge23 8.12 6.00 14.08; Ge27 8.12 10.00 14.05; H159 10.78 5.85 18.44; P161 7.92 7.97 17.54; H162 10.04 5.97 18.50; H163 6.80 8.80 17.23; H164 8.71 9.08 17.94"}, "run_times": ["relaxations with the learned potential PET-MAD and D3(BJ) (160 atoms): 31 s on 8 vCPUs (AMD EPYC).", "search for the step's paths with the learned potential PET-MAD and D3(BJ) (164 atoms): 4,385 s on 16 vCPUs (AMD EPYC).", "r²SCAN+rVV10 relaxation in our DFT code, with the learned potential PET-MAD choosing the steps, 5 runs (160 to 164 atoms): 102 to 378 s each on 16 vCPUs (AMD EPYC).", "r²SCAN+rVV10 single point in our DFT code, with a search for lower electronic states, 8 runs (160 to 164 atoms): 232 to 479 s each on 16 vCPUs (AMD EPYC).", "r²SCAN+rVV10 relaxation of a molecule in our DFT code, with the learned potential PET-MAD choosing the steps, 3 runs (2 to 4 atoms): 12 to 22 s each on 8 vCPUs (AMD EPYC).", "r²SCAN+rVV10 single point of a molecule in our DFT code, with a search for lower electronic states, 2 runs (2 to 4 atoms): 14 to 16 s each on 8 vCPUs (AMD EPYC).", "r²SCAN+rVV10 search for saddles and their ends in our DFT code, with the learned potential PET-MAD choosing the steps (164 atoms): 2,760 s on 16 vCPUs (AMD EPYC).", "rev-vdW-DF2 single point of a molecule in our DFT code, with a search for lower electronic states, 2 runs (2 to 4 atoms): 9 to 16 s each on 8 vCPUs (AMD EPYC).", "RPBE single point of a molecule in our DFT code, with a search for lower electronic states, 2 runs (2 to 4 atoms): 6 s each on 8 vCPUs (AMD EPYC).", "HSE06-D3(BJ) single point of a molecule in our DFT code, with a search for lower electronic states, 2 runs (2 to 4 atoms): 10 to 31 s each on 8 vCPUs (AMD EPYC, Intel Xeon).", "ωB97M-V single point of a molecule in our DFT code, with a search for lower electronic states, 2 runs (2 to 4 atoms): 27 to 29 s each on 8 vCPUs (AMD EPYC).", "rev-vdW-DF2 single point in our DFT code, with a search for lower electronic states (160 atoms): 142 s on 16 vCPUs (AMD EPYC).", "RPBE single point in our DFT code, with a search for lower electronic states (160 atoms): 141 s on 16 vCPUs (AMD EPYC).", "HSE06-D3(BJ) single point in our DFT code, with a search for lower electronic states (160 atoms): 40 s on one H200.", "ωB97M-V single point in our DFT code, with a search for lower electronic states (160 atoms): 113 s on one H200.", "rev-vdW-DF2 single points on 4 structures in our DFT code, with a search for lower electronic states (164 atoms): 762 s on 16 vCPUs (AMD EPYC).", "RPBE single points on 4 structures in our DFT code, with a search for lower electronic states (164 atoms): 1,125 s on 16 vCPUs (Intel Xeon).", "HSE06-D3(BJ) single points on 4 structures in our DFT code, with a search for lower electronic states (164 atoms): 143 s on one H200.", "ωB97M-V single points on 4 structures in our DFT code, with a search for lower electronic states (164 atoms): 460 s on one H200.", "r²SCAN+rVV10 force constants by finite differences in our DFT code, 5 runs (160 to 164 atoms): 910 to 2,213 s each on 16 vCPUs (AMD EPYC).", "r²SCAN+rVV10 force constants by finite differences in our DFT code, 2 runs (2 to 4 atoms): 35 to 36 s each on 8 vCPUs (AMD EPYC).", "single points of a molecule or a capped cluster in HSE06-D3(BJ), ωB97M-V, r²SCAN+rVV10, in a triple-zeta basis, in our DFT code, 7 runs (2 to 18 atoms): 3 to 52 s each on 8 vCPUs (AMD EPYC, Intel Xeon).", "CCSD(T) of a molecule or a capped cluster in a triple-zeta basis, with MP2 in a quadruple-zeta one, in our DFT code, 5 runs (14 to 18 atoms): 45 to 348 s each on 16 vCPUs (AMD EPYC, Intel Xeon).", "CCSD(T) of a molecule or a capped cluster in a triple-zeta basis, with MP2 in a quadruple-zeta one, in our DFT code, 2 runs (2 to 4 atoms): 3 to 11 s each on 8 vCPUs (AMD EPYC, Intel Xeon)."]}